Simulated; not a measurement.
{"formula": "Sr2AuIn8", "space_group": "P4/mmm", "property": "optical response and colour of a metal", "method": {"name": "r²SCAN", "program": "dft", "known_error": "In our tests on 21 metals, its reflectance near 633 nm missed the measured one by 4 percentage points in the median, but by 19 to 28 in copper, TiN and AuAl₂, and in an earlier test by 38 in VN."}, "notes": ["The spectrum is that of independent particles, without local fields or spin–orbit coupling. The free electrons' damping isn't calculated, but taken as 0.1 eV. The transitions between bands are smeared by 0.1 eV, and their lifetimes, which would smooth peaks and dips, are left out.", "A reflectance is a flat surface's at normal incidence, and the colour is that of its mirror reflection in daylight. They and ε are means over polarisations. The film is free-standing and has that mean ε, and the sunlight is AM1.5G. The sphere is far smaller than the wavelength, and a value for a range is a mean over photon energy.", "The lowest plasmon is taken as the first energy at which ε₁ rises through zero with an ε₂ under 2, or under 5 if that zero is sharp. The strongest peak of energy loss can lie far higher. Over 8 eV ε₁ often grazes zero, so the plasmon can be many eV wide, and another zero could have counted. Its energy hasn't been tested against measurement."], "structure": {"cell": {"a": 4.863, "c": 12.443}, "sites": [["Sr", "2g", 0, 0, 0.3092], ["Au", "1a", 0, 0, 0], ["In", "2e", 0, 0.5, 0.5], ["In", "2h", 0.5, 0.5, 0.2996], ["In", "4i", 0, 0.5, 0.1251]], "relaxed_in": "r²SCAN", "starting_structure": "a calculated one from the Alexandria database"}, "values": {"unscreened_plasma_energy_of_free_electrons_eV": 5.23, "least_unscreened_plasma_energy_over_polarisations_eV": 4.26, "polarisation_of_plasmon_and_onset": "across c", "lowest_plasmon_eV": 11.36, "interband_onset_eV": null, "reflectance_percent": {"450 nm": 73, "550 nm": 75, "633 nm": 77, "650 nm": 78}, "permittivity_at_633_nm": {"ε1": -21, "ε2": 18}, "interband_ε2": {"0.5 eV": 98, "0.75 eV": 92, "1 eV": 52, "1.25 eV": 44, "1.5 eV": 36, "2 eV": 17, "3 eV": 7.4, "5 eV": 3.5}, "plasmonic_quality_−ε1/ε2_at_633_nm": 1.1, "colour_CIELAB": {"L*": 90, "a*": 0, "b*": 2, "C*": 2}, "sunlight_absorbed_by_an_opaque_piece_percent": 23, "daylight_through_a_10_nm_film_percent": 21, "width_of_hyperbolic_range_eV": 0.0, "absorption_of_a_small_sphere_in_water_um2_per_um3": {"400 to 700 nm": 13, "700 to 1350 nm": 2.6}, "mean_interband_ε2_from_800_to_2500_nm": 62}, "ground_state": {"method": "r²SCAN", "program": "dft", "energy_above_hull_meV_per_atom": 82, "magnetic_order": "none"}, "notes_on_the_results": {"notes": ["The free electrons' plasma energy is 5.23 eV (5.7 across c and 4.3 along c). The plasmon is given for light polarised across c, where the crystal conducts best. With the transitions between bands, the lowest plasmon lies at 11.36 eV, where that polarisation's ε₁ rises through zero and ε₂, with the free electrons' part, is 0.35.", "For light polarised across c, the ε₂ of the transitions between bands is already over 1 at 0.3 eV, the lowest energy that is looked at, so no onset is given. A clear window, in which it stays under 1 just above the plasmon, is looked for only where the plasmon lies under 5 eV.", "At 633 nm, depending on the polarisation, it reflects 78% across c and 75% along c, a contrast of 3 points.", "The absorption of a small sphere of it in water has no strong, clear peak between 0.5 and 5 eV, but rises to 150 μm² per μm³ by 5 eV. The sphere's plasmon needs ε₁ near −3.5 and a small ε₂."]}, "run_times": {"this_property": ["r²SCAN single point with independent-particle optics (11 atoms, 196 k-points, 98-point k-mesh for the optics, 165 bands, k·p interpolation between the k-points): 2.3 min on 4 vCPUs (Intel Xeon)."]}}